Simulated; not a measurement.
{"formula": "Cd4ZnTe5", "space_group": "R3m", "property": "Pockels effect", "method": {"name": "r²SCAN perturbation theory for χ⁽²⁾, the Raman tensors and the Born charges, and r²SCAN+rVV10 finite displacements for the vibrations at Γ, in a clamped cell at 0 K and at low optical frequency", "program": "The DFT code, with our own scripts for combining those by Veithen, Gonze and Ghosez's formula", "known_error": "In our tests on three crystals whose gaps in r²SCAN are under 1.5 eV, CdSe's r was 0.9 times the measured one, GaAs's 1.4 times, and CuCl's had the wrong sign."}, "notes": ["r is in Voigt's notation, with x along a and z along c. Symmetry gives the entries that aren't listed, and all change sign in the inverted crystal.", "Each largest value is over all polarisations of the light and directions of the field. The field's sense, which isn't given, is the one that makes r positive, and its parts' signs follow that.", "A field E changes the refractive index n by −n³rE/2.", "The values leave out spin–orbit coupling.", "The remaining notes are on the crystal's structure and ground state.", "Without spin–orbit coupling, a narrow gap in r²SCAN+rVV10 of a compound of Sb, Te, Hg or Tl can be too wide as well as too narrow.", "With spin–orbit coupling a gap in r²SCAN+rVV10 is usually too narrow, so it needn't be nearer the real one than the gap without."], "values": {"largest_r_pm_per_V": 6.45, "largest_n3r_pm_per_V": 136, "largest_n3r_over_the_permittivity_along_the_field_pm_per_V": 13.0, "of_the_largest_r": {"light_polarised": "along c", "field": "along c", "electrons_part_pm_per_V": 5.87, "ions_part_pm_per_V": 0.58, "clamped_permittivity_along_the_field": 10.5, "vibrations_that_give_most": [{"frequency_cm-1": 147, "part_pm_per_V": 0.45, "kinetic_energy": "49% on Te and 49% on Cd"}, {"frequency_cm-1": 109, "part_pm_per_V": 0.07, "kinetic_energy": "54% on Te, 30% on Cd and 15% on Zn"}]}, "r_pm_per_V": {"r33": 6.45, "r22": -4.19, "r51": -2.89, "r13": -2.77}, "electrons_parts_pm_per_V": {"r33": 5.87, "r22": -3.72, "r51": -2.52, "r13": -2.53}, "ions_parts_pm_per_V": {"r33": 0.58, "r22": -0.47, "r51": -0.37, "r13": -0.24}, "refractive_indices_for_light_polarised": {"across c": 2.755, "along c": 2.763}}, "structure": {"cell": {"a": 4.543, "c": 55.94}, "sites": [["Cd", "3a", 0, 0, 0], ["Cd", "3a", 0, 0, 0.1969], ["Cd", "3a", 0, 0, 0.4015], ["Cd", "3a", 0, 0, 0.5985], ["Zn", "3a", 0, 0, 0.7997], ["Te", "3a", 0, 0, 0.1465], ["Te", "3a", 0, 0, 0.3512], ["Te", "3a", 0, 0, 0.5482], ["Te", "3a", 0, 0, 0.7526], ["Te", "3a", 0, 0, 0.9497]], "relaxed_in": "r²SCAN+rVV10", "starting_structure": "a calculated one from the Alexandria database"}, "ground_state": {"method": "r²SCAN+rVV10", "program": "dft", "energy_above_hull_meV_per_atom": 14, "magnetic_order": "none"}, "notes_on_the_results": {"notes": ["The electrons' response keeps r²SCAN's own gap, which is about 1.2 eV on its k-mesh, though a mesh can miss the band edges. The cell is clamped, as above its acoustic resonances, so the part that a piezoelectric strain adds is left out.", "The product n³r is largest for about the same light and field as r.", "The ratio of n³r to the clamped permittivity along the field is largest for about the same light and field as r."]}, "run_times": {"this_property": ["r²SCAN DFPT Raman tensors and χ⁽²⁾ with their ground state (10 atoms, 25 k-points, 675-point k-mesh for the density and further k-points of its own for the field's response): 13 min on 16 vCPUs (AMD EPYC).", "r²SCAN+rVV10 finite-difference Γ-point phonons with their ground state (10 atoms, 100 k-points): 1.7 min on 16 vCPUs (AMD EPYC).", "r²SCAN DFPT permittivity and Born charges with their ground state (10 atoms, 100 k-points, 200-point k-mesh for the density and further k-points of its own for the field's response): 7.3 min on 4 vCPUs (Intel Xeon 6975P-C).", "Together these used 4.3 vCPU-hours."]}}